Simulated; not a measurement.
{"formula": "MgAg8Au2", "space_group": "C2/m", "property": "orbital make-up of the electronic states", "method": {"name": "r²SCAN, with Löwdin's projections of the states", "program": "our DFT code", "known_error": "In our tests on 61 crystals, our DFT code and VASP agreed within 0.05 eV on a centre and 1 point on a share nine times in ten, but another choice of orbitals often changes a share by 10 to 60% of itself, and typically moves a centre by 0.1 eV, or by 0.3 for an early metal's d and 0.7 for a metal's p."}, "notes": ["Our DFT code projects the states on free atoms' orbitals, made orthogonal by Löwdin's method, and our own script averages over energy, so counts and shares are approximate.", "A shell's centre is the mean energy of the middle 80% of its filled states, over all its element's atoms, and its marks are the means around their 10% and 90% points. Its count includes its share of the bonds, so a formally empty shell has one too.", "Energies are from the Fermi level, and states are counted down to −12 eV. A shell may have gaps between its marks, so its centre is a mean and needn't be a level. Weight in a distant band can pull a mark far out, and the centre too.", "Densities of states are of both spins, and are converged to about 5%, except beside narrow peaks and in dips. Those at the Fermi level are averaged over about 0.1 eV, so beside a steep edge they take in its tail.", "These states are calculated without spin–orbit coupling, which would split Au 5d."], "caution": "Some of these results are doubtful; see the notes after them.", "structure": {"cell": {"a": 14.806, "b": 4.108, "c": 6.515, "beta": 105.36}, "sites": [["Mg", "2a", 0, 0, 0], ["Ag", "4i", 0.0903, 0, 0.4547], ["Ag", "4i", 0.1819, 0, 0.9109], ["Ag", "4i", 0.3647, 0, 0.817], ["Ag", "4i", 0.4536, 0, 0.2711], ["Au", "4i", 0.2725, 0, 0.3619]], "relaxed_in": "r²SCAN", "starting_structure": "a calculated one from the Alexandria database"}, "values": {"filled_shells": {"Ag 4d": {"electrons_per_atom": 9.9, "centre_eV": -4.85, "lower_mark_eV": -6.2, "upper_mark_eV": -3.4}, "Au 5d": {"electrons_per_atom": 9.8, "centre_eV": -4.3, "lower_mark_eV": -6.2, "upper_mark_eV": -2.8}}, "states_at_the_fermi_level_per_eV_per_atom": 0.26, "mean_states_per_eV_per_atom_in_ranges_from_the_fermi_level": {"−1.5 to 0 eV": 0.26, "−0.3 to 0 eV": 0.27, "0 to 0.3 eV": 0.25, "0 to 1.5 eV": 0.25}, "shares_at_the_fermi_level_percent": {"Ag 4d": 11, "Au 5d": 5, "the rest": 85}, "states_at_the_fermi_level_per_eV_per_atom_of_its_element": {"Ag 4d": 0.039, "Au 5d": 0.068}}, "ground_state": {"method": "r²SCAN", "program": "our DFT code", "energy_above_hull_meV_per_atom": 52, "magnetic_order": "none"}, "notes_on_the_results": {"notes": ["Within 1.5 eV of the Fermi level the density of states, per eV and atom and averaged over about 0.1 eV, is highest (0.28) at −0.35 eV. Within 1.5 eV of the Fermi level it is lowest (0.23) at the lower end of that range.", "The rest of the states lies in shells that aren't named, such as most elements' outer s, or in no orbital, as between the atoms. At the Fermi level it is so large that the named shells are a poor description. Most metals' empty p shells aren't projected on, so their neighbours' counts and shares take in part of that weight."]}, "run_times": {"this_property": ["Our DFT code, r²SCAN single point with density of states (11 atoms, 486 k-points, 3,179-point k-mesh for the density of states): 80 s on 16 vCPUs (AMD EPYC)."]}}